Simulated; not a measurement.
{"formula": "La5SnSb4", "space_group": "I4/m", "property": "optical response and colour of a metal", "method": {"name": "r²SCAN+rVV10", "program": "dft", "known_error": "In our tests on 21 metals, its reflectance near 633 nm missed the measured one by 4 percentage points in the median, but by 19 to 28 in copper, TiN and AuAl₂, and in an earlier test by 38 in VN."}, "notes": ["The spectrum is that of independent particles, without local fields or spin–orbit coupling. The free electrons' damping isn't calculated, but taken as 0.1 eV. The transitions between bands are smeared by 0.1 eV, and their lifetimes, which would smooth peaks and dips, are left out.", "A reflectance is a flat surface's at normal incidence, and the colour is that of its mirror reflection in daylight. They and ε are means over polarisations. The film is free-standing and has that mean ε, and the sunlight is AM1.5G. The sphere is far smaller than the wavelength, and a value for a range is a mean over photon energy. The dip is the lowest clear local minimum from 390 to 750 nm, and its place is only rough.", "r²SCAN+rVV10 misplaces the f levels of La, so the transitions from or to them are unreliable.", "The lowest plasmon is taken as the first energy at which ε₁ rises through zero with an ε₂ under 2, or under 5 if that zero is sharp. The strongest peak of energy loss can lie far higher. Over 8 eV ε₁ often grazes zero, so the plasmon can be many eV wide, and another zero could have counted. Its energy hasn't been tested against measurement."], "structure": {"cell": {"a": 10.341, "c": 6.518}, "sites": [["La", "2a", 0, 0, 0], ["La", "8h", 0.1975, 0.3985, 0], ["Sn", "2b", 0, 0, 0.5], ["Sb", "8h", 0.0997, 0.7, 0]], "relaxed_in": "r²SCAN+rVV10", "starting_structure": "a calculated one from the Alexandria database"}, "values": {"unscreened_plasma_energy_of_free_electrons_eV": 2.4, "least_unscreened_plasma_energy_over_polarisations_eV": 2.12, "polarisation_of_plasmon_and_onset": "along c", "lowest_plasmon_eV": 9.73, "interband_onset_eV": null, "reflectance_percent": {"450 nm": 35, "550 nm": 32, "633 nm": 33, "650 nm": 33}, "permittivity_at_633_nm": {"ε1": 5.9, "ε2": 8.5}, "dip_in_reflectance": {"wavelength_nm": 550, "reflectance_percent": 32}, "interband_ε2": {"0.5 eV": 14, "0.75 eV": 16, "1 eV": 13, "1.25 eV": 11, "1.5 eV": 9.1, "2 eV": 8.4, "3 eV": 10, "5 eV": 8.8}, "colour_CIELAB": {"L*": 64, "a*": 1, "b*": -3, "C*": 3}, "sunlight_absorbed_by_an_opaque_piece_percent": 62, "daylight_through_a_10_nm_film_percent": 45, "width_of_hyperbolic_range_eV": 0.0, "absorption_of_a_small_sphere_in_water_um2_per_um3": {"400 to 700 nm": 13, "700 to 1350 nm": 8.6}, "mean_interband_ε2_from_800_to_2500_nm": 13}, "ground_state": {"method": "r²SCAN+rVV10", "program": "dft", "energy_above_hull_meV_per_atom": 62, "magnetic_order": "none"}, "notes_on_the_results": {"notes": ["The free electrons' plasma energy is 2.40 eV (2.1 across c and 2.9 along c). The plasmon is given for light polarised along c, where the crystal conducts best. That polarisation's ε₁ first rises through zero at 0.78 eV, but with an ε₂ of 16 that is too damped to count as a plasmon. The lowest zero that is sharp, or has little loss, is the plasmon at 9.73 eV.", "Up to 8 eV, the mean ε₂ of the transitions between bands has local peaks of 11 at 3.6 eV, 9.4 at 4.8 eV and 6.3 at 6.6 eV. For light polarised along c, the ε₂ of the transitions between bands is already over 1 at 0.3 eV, the lowest energy that is looked at, so no onset is given. A clear window, in which it stays under 1 just above the plasmon, is looked for only where the plasmon lies under 5 eV.", "The absorption of a small sphere of it in water has no strong, clear peak between 0.5 and 5 eV, but rises to 50 μm² per μm³ by 5 eV. The sphere's plasmon needs ε₁ near −3.5 and a small ε₂.", "From 0.54 eV to 0.77 eV, ε₁ is negative for one polarisation and positive for another. But to count as hyperbolic it has to be larger in size than ε₂ in both, and no such range is 0.05 eV wide. Within that stretch it comes nearest at 0.60 eV, where ε is 1.8 + 22i across c and −7.5 + 15i along c."]}, "run_times": {"this_property": ["r²SCAN+rVV10 single point with independent-particle optics (10 atoms, 180 k-points, 90-point k-mesh for the optics, 218 bands, k·p interpolation between the k-points): 2.3 min on 4 vCPUs (AMD EPYC)."]}}